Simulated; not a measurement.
{"property": "capture of carriers at a defect's level", "host": "zinc-blende GaP", "formula": "GaP", "space_group": "F-43m", "defect": "Os on a site of Ga", "symbol": "Os_Ga", "level": "(+1/0)", "series": ["Capture at the levels of Os_Ga in zinc-blende GaP", "Capture at the (+1/0) level of Os_Ga in zinc-blende GaP, alone and with a neighbouring defect", "Capture at the (+1/0) level of defects on a site of Ga in zinc-blende GaP", "Capture at the (+1/0) level of Os on a cation's site, in several hosts"], "method": "Every value is calculated by DFT, and not measured, in our plane-wave PAW DFT code. Each is under its method's name: the screened hybrid HSE06; DD-r²SCAN, which is r²SCAN with a share of 1/ε∞ = 0.107 of unscreened exact exchange; the middle-range hybrid HISS; or plain r²SCAN, whose gap is too narrow. The cell has 216 sites, on r²SCAN's lattice, with one mean-value k-point and smooth cutoffs centred on 330 eV (HSE06 and HISS) and 540 eV (DD-r²SCAN and r²SCAN). Each charge's start came from a search of many sites, shapes and spins in r²SCAN and HSE06. HSE06 relaxed those starts. To find two states that a downhill path joins, one charge's structure is then given the other charge and relaxed. Each method relaxed both states at those spins, and followed each along the line through the minima, with closed shells kept unpolarised. Lower electronic states were searched for at both minima's structures, and not at the other points. The points take a looser SCF tolerance than the default, which moved a test's energy by under 0.2 meV. Where the carrier leaves its orbital on the defect, the difference of the two curves is extended as a straight line. Levels have Kumagai and Oba's correction (Phys. Rev. B 89, 195205), and count from that method's own band edges. The ions beyond the cell are added, as a second vibration that a point charge displaces, to the relaxation energies, Huang–Rhys factors, light, barriers and cross-sections. Cross-sections follow Alkauskas, Yan and Van de Walle (Phys. Rev. B 90, 075202), on each method's anharmonic curves. All take HSE06's electron–phonon coupling with the bands within 26 meV of the edge, uncorrected for the cell's charge, and a point charge's Sommerfeld factor at HSE06's harmonic mean mass. That analysis is by our own code. There is no spin–orbit coupling, dispersion term, vibrational entropy or narrowing of the gap by vibrations.", "lab_check": {"result": "This kind missed most of the marks that were set before it was compared with measurements. Only its levels passed. The figures are HSE06's, mostly for Si, Ge and GaN, and no gate oxide or silicon nitride was checked.", "levels": "Passed in HSE06 and DD-r²SCAN, and missed in the other two. 55 of 57 were found, and missed by 0.13 eV on average (10% of the gap), and by up to 0.67. DD-r²SCAN's missed by 0.13, HISS's by 0.18 and r²SCAN's by 0.28. Differences within a host missed by 0.14 eV, which is 90% of their mean size, though those over 0.2 eV had the right sign in 93% of pairs. The only three in oxides (Ga₂O₃ and ZnO) were all about 0.4 eV too shallow (34 to 71% of their depth). HSE06's gaps of GaN and AlN are 8% too narrow, and the other hybrids' 5 to 16% too wide. Oxides' gaps may be further off.", "relaxation_energies": "Missed. 20 were too large by 0.17 eV on average (53% of the measured mean), as an offset and not a factor, and the other hybrids' were larger still. In GaN about 0.07 eV of that comes from how the measured ones are defined. Changes within a host were good to 28%, and those over 0.1 eV had the right sign in 96% of pairs. Ten phonon energies were 37% too low, largely as they leave out the ions beyond the cell.", "light": "Missed. All 16 energies were too low, by 0.45 eV on average (17%; DD-r²SCAN's missed by 12% and HISS's by 11%) and by up to 1.3 in ZnO, though changes over 0.2 eV within a host all had the right sign. Ten widths in GaN were within 11% on average, but their order was unreliable.", "cross_sections": "Missed badly. 30 of 44 got a value. The 16 that release under three times their relaxation energy were off by a median factor of 10, and by up to 10⁵. The other 14 were off by a median factor of about 6,000, and by up to 10¹⁰ or more, nearly all too low, as were all 7 at attractive centres.", "barriers": "Missed. The cross-sections' own had a value for only 11, which missed by 0.02 eV on average, or as much as their size. Of the 16 classical barriers on the curves, 8 were under 0.1 eV, and the rest were 0.12 to 2.3 eV. So a high barrier or a small cross-section here doesn't show that the real capture is slow."}, "known_error": "A random sample, of 69 levels of 25 defects, was repeated in HSE06 in a cell about twice as large, at one k-point. In gaps over 2 eV the levels moved by 0.3% of the gap on average, the relaxation energies by 1.5% of their mean and the barriers by 5% of theirs. In narrower gaps those were 1.3%, 7% and 27%, the last mostly in a few cases. Cross-sections typically moved under twofold, but at worst by over 10⁵ (in Ge). By the later, fuller set of those repeats, about one in nine distances between the minima, and one in seven Huang–Rhys factors, moved by 10% or more. Searching 26 crossings in all coordinates changed their barriers by about 20% of their mean, and lowered 5 by over 0.1 eV. In a small cell, VASP's HSE06 repeated 172 sums of the two relaxation energies to 0.3% of their mean in the wider gaps, and to 0.5% in the narrower. In one more it ended in another electronic state, and was 55% higher. A barrier that rests on an extended curve is rough. Searching 47 defects again, with three times the random moves, found a state that was over 0.1 eV lower at 5 of their 154 stable charges (3%), all in oxides.", "definitions": "Q is the mass-weighted distance along the straight line from the higher charge's minimum (x = 0) to the lower's (x = 1). A charge's relaxation energy is its energy at the other's structure above its own minimum. Its phonon energy is from the cell's curvature along Q about that minimum, and its Huang–Rhys factor counts the phonons in its relaxation. A barrier on the curves is the least classical energy at which the two states meet, with the carrier at its band's edge. Tunnelling or a crossing off the line can make a real activation energy far lower, and a repulsive centre's field adds to it. Marcus's is (released − λ)²/4λ, for the mean relaxation energy λ, where the two are within twofold. A capture is inverted if it releases more than the final charge's relaxation energy. Light's energies are vertical ones, between the level and that band's edge. They're given where they lie in the gap and both charges keep the carrier on the defect, and don't show that it glows. A width is at half height, for a Gaussian. It takes one vibration along the line for all those in the cell, and so is narrower than they would give wherever soft and stiff ones both take part. A cross-section is for direct capture by many phonons alone, into one final structure, and is the coefficient over √(3kT/m), with the density-of-states mass. It leaves out capture through excited or hydrogen-like states, other vibrations, Auger capture and light, so a real one can be far larger. The carrier is taken to be in its band, though many oxides trap holes by themselves. A host's atom between the sites, with an empty site beside it, has sometimes just swung aside by about 1 Å, with its bonds whole. A small v is a vacancy.", "notes_with_values_in_HSE06_unless_they_name_another_method": ["Some of these results are doubtful; see the notes after them."], "band_gap_eV": {"HSE06": 2.26, "DD-r²SCAN": 2.35, "HISS": 2.54, "r²SCAN": 1.85}, "level_above_valence_band_eV": {"HSE06": 0.98, "DD-r²SCAN": 1.0, "HISS": 1.08, "r²SCAN": 0.78}, "distance_between_the_minima_u½Å": {"HSE06": 2.17, "DD-r²SCAN": 2.03, "HISS": 2.12, "r²SCAN": 1.98}, "longest_move_of_an_atom_Å": {"HSE06": 0.13, "DD-r²SCAN": 0.12, "HISS": 0.13, "r²SCAN": 0.12}, "part_of_each_relaxation_energy_from_ions_beyond_the_cell_eV": 0.02, "states": [{"charge": 1, "net_spin_μB": 0, "structure_in_HSE06": "One Os lies on a 4-fold site of Ga, with 4 P at 2.27 Å.", "relaxation_energy_eV": {"HSE06": 0.2, "DD-r²SCAN": 0.19, "HISS": 0.21, "r²SCAN": 0.17}, "phonon_energy_meV": {"HSE06": 17, "DD-r²SCAN": 18, "HISS": 19, "r²SCAN": 18}, "Huang_Rhys_factor": {"HSE06": 10.0, "DD-r²SCAN": 9.5, "HISS": 11.0, "r²SCAN": 8.8}}, {"charge": 0, "net_spin_μB": 1, "structure_in_HSE06": "One Os lies on a 4-fold site of Ga, with 4 P at 2.27 to 2.30 Å.", "relaxation_energy_eV": {"HSE06": 0.2, "DD-r²SCAN": 0.19, "HISS": 0.22, "r²SCAN": 0.17}, "phonon_energy_meV": {"HSE06": 18, "DD-r²SCAN": 19, "HISS": 19, "r²SCAN": 18}, "Huang_Rhys_factor": {"HSE06": 10.0, "DD-r²SCAN": 9.5, "HISS": 10.0, "r²SCAN": 8.7}}], "electron_capture": {"reaction": "Os_Ga(+1) + e⁻ → Os_Ga(0)", "centre": "attractive", "energy_released_eV": {"HSE06": 1.28, "DD-r²SCAN": 1.36, "HISS": 1.46, "r²SCAN": 1.07}, "barrier_rests_on_an_extended_curve_in": "HSE06, DD-r²SCAN, HISS and r²SCAN", "Marcus's_barrier_eV": {"HSE06": 1.5, "DD-r²SCAN": 1.8, "HISS": 1.8, "r²SCAN": 1.18}, "emitted_light_eV": {"HSE06": 1.09, "DD-r²SCAN": 1.17, "HISS": 1.24, "r²SCAN": 0.9}, "its_width_at_0_K_eV": {"HSE06": 0.15, "DD-r²SCAN": 0.15, "HISS": 0.16, "r²SCAN": 0.14}, "absorbed_light_that_frees_the_carrier_eV": {"HSE06": 1.48, "DD-r²SCAN": 1.54, "HISS": 1.67, "r²SCAN": 1.24}, "doubts_on_the_cross_section": "In HSE06 the capture releases over three times its relaxation energy, where one vibration gives far too little, and other routes usually take over. An attractive centre often captures much faster through its hydrogen-like states.", "direct_multiphonon_cross_section_at_300_K_cm²": {"HSE06": "under 1e-24", "DD-r²SCAN": "under 1e-24", "HISS": "under 1e-24", "r²SCAN": "under 1e-24"}, "in_HSE06": {"coupling_eV_per_u½Å": 0.011, "coupling_taken_at": "Os_Ga(0)", "Sommerfeld_factor_at_300_K": 7.9}}, "hole_capture": {"reaction": "Os_Ga(0) + h⁺ → Os_Ga(+1)", "centre": "neutral", "energy_released_eV": {"HSE06": 0.98, "DD-r²SCAN": 1.0, "HISS": 1.08, "r²SCAN": 0.78}, "Marcus's_barrier_eV": {"HSE06": 0.77, "DD-r²SCAN": 0.87, "HISS": 0.88, "r²SCAN": 0.53}, "emitted_light_eV": {"HSE06": 0.78, "DD-r²SCAN": 0.81, "HISS": 0.87, "r²SCAN": 0.61}, "its_width_at_0_K_eV": {"HSE06": 0.15, "DD-r²SCAN": 0.15, "HISS": 0.16, "r²SCAN": 0.14}, "absorbed_light_that_frees_the_carrier_eV": {"HSE06": 1.17, "DD-r²SCAN": 1.19, "HISS": 1.3, "r²SCAN": 0.95}, "doubts_on_the_cross_section": "In HSE06 the capture releases over three times its relaxation energy, where one vibration gives far too little, and other routes usually take over.", "direct_multiphonon_cross_section_at_300_K_cm²": {"HSE06": 5.9e-24, "DD-r²SCAN": "under 1e-24", "HISS": "under 1e-24", "r²SCAN": 4.8e-21}, "in_HSE06": {"coupling_eV_per_u½Å": 0.015, "coupling_taken_at": "Os_Ga(+1)", "Sommerfeld_factor_at_300_K": 1.0, "coefficient_at_300_K_cm³_per_s": 8.4e-17, "cross_section_cm²": {"150 K": "under 1e-24", "450 K": 4.2e-22}, "its_activation_energy_near_300_K_eV": 0.26}}, "agreement_between_methods": {"the_level_lies": {"in the gap's lower half": "HSE06, DD-r²SCAN, HISS and r²SCAN"}, "the_lower_barrier_on_the_curves_is": {"the hole's": "HSE06, DD-r²SCAN, HISS and r²SCAN"}, "the_electron's_capture_is": {"inverted": "HSE06, DD-r²SCAN, HISS and r²SCAN"}, "the_hole's_capture_is": {"inverted": "HSE06, DD-r²SCAN, HISS and r²SCAN"}, "range_of_λ_among_the_hybrids_as_percent_of_its_mean": 13}, "atoms_in_HSE06": {"orbital_that_takes_the_carrier": "By Löwdin's projections at x = 0.5 and one k-point, which can make like atoms differ, it has 36% on Os1 (mostly d) and 20% on P2 (mostly p), and 4% on the half of the atoms that is furthest from the defect.", "bonds_and_near_distances_that_change_most_Å_from_+1_to_0": ["P2–Ga5 2.412 → 2.369", "Ga4–P2 2.412 → 2.369", "P2–Ga6 2.412 → 2.369", "P1–Ga3 2.411 → 2.368", "Ga2–P3 2.411 → 2.369", "Ga1–P4 2.411 → 2.369"], "columns": "atom | place at x = 0, in Å from the defect's middle | move to x = 1, in Å | moments at x = 0 and 1, in μB | Bader charges likewise", "nearest_atoms": ["Os1 | 0.00 0.00 0.00 | -0.05 0.06 -0.05 | 0.00 0.46 | 0.11 0.09", "P1 | 1.30 1.32 1.30 | 0.00 -0.06 0.00 | 0.00 0.04 | -0.67 -0.68", "P2 | -1.31 1.31 -1.31 | -0.07 0.07 -0.07 | 0.00 0.09 | -0.67 -0.81", "P3 | 1.30 -1.30 -1.32 | 0.00 0.00 0.06 | 0.00 0.04 | -0.67 -0.68", "P4 | -1.32 -1.30 1.30 | 0.06 0.00 0.00 | 0.00 0.04 | -0.67 -0.68", "Ga1 | 0.02 -2.72 2.72 | -0.01 0.00 0.00 | 0.00 0.03 | 0.95 0.95", "Ga2 | 2.72 -2.72 0.02 | 0.00 0.00 -0.01 | 0.00 0.03 | 0.95 0.95", "Ga3 | 2.72 -0.02 2.72 | 0.00 0.01 0.00 | 0.00 0.03 | 0.95 0.95", "Ga4 | -2.73 2.73 0.02 | -0.02 0.01 -0.03 | 0.00 0.01 | 0.95 0.96", "Ga5 | -2.73 -0.02 -2.73 | -0.02 0.03 -0.02 | 0.00 0.01 | 0.95 0.96", "Ga6 | 0.02 2.73 -2.73 | -0.03 0.01 -0.01 | 0.00 0.01 | 0.95 0.96"]}, "curves_in_HSE06": {"columns": "x | Q in u½Å | the cell's energy in eV above its own minimum, of Os_Ga(+1) | of Os_Ga(0). Brackets mark a point that the curve leaves out, as one charge's electrons are changing their state there or before it, and a dash one that wasn't obtained.", "points": ["-3.93 | -8.53 | 2.585 | –", "-2.86 | -6.21 | 1.393 | –", "-1.87 | -4.05 | 0.598 | –", "-0.90 | -1.96 | 0.140 | (0.404)", "0.00 | 0.00 | 0.000 | 0.174", "0.25 | 0.54 | 0.011 | 0.099", "0.50 | 1.09 | 0.043 | 0.044", "0.75 | 1.63 | 0.097 | 0.011", "1.00 | 2.17 | 0.171 | 0.000", "1.89 | 4.11 | 0.610 | 0.143", "2.82 | 6.12 | 1.348 | 0.604", "3.76 | 8.17 | 2.384 | 1.400", "4.76 | 10.33 | 3.784 | 2.597"]}, "host_crystal": {"primitive_cell_Å": ["2.7260 -2.7260 0.0000", "-2.7260 0.0000 -2.7260", "2.7260 2.7260 0.0000"], "supercell_matrix": [[-3, -6, -3], [-3, 0, 3], [-3, 0, -3]], "nearest_image_Å": 16.4, "means_over_directions_in_r²SCAN": {"optical_permittivity": 9.38, "static_permittivity": 11.4, "mean_longitudinal_optical_phonon_meV": 49}, "masses_of_one_band_and_valley_in_HSE06": {"electron": {"density_of_states": 0.38, "harmonic_mean": 0.3}, "hole": {"density_of_states": 0.66, "harmonic_mean": 0.23}}}, "notes_on_the_results": {"notes_with_values_in_HSE06_unless_they_name_another_method": ["In this host bonds that should be equal can come out slightly unequal. "]}, "run_times": ["HSE06 relaxation and search for lower electronic states in our DFT code, 3 runs (216 atoms): 28 to 52 s each on one H100.", "HSE06 in our DFT code: both charges' relaxations, the points of both curves, and the searches for lower electronic states (216 atoms): 291 s on one H100.", "HSE06 relaxation of the perfect supercell, and band edges in the primitive cell, in our DFT code (216 atoms): 15 s on one H200.", "HSE06 electron–phonon couplings with the band edges in our DFT code (216 atoms): 308 s on one H100.", "DD-r²SCAN in our DFT code: both charges' relaxations, the points of both curves, and the searches for lower electronic states (216 atoms): 596 s on one H100.", "DD-r²SCAN relaxation of the perfect supercell, and band edges in the primitive cell, in our DFT code (216 atoms): 19 s on one H200.", "HISS in our DFT code: both charges' relaxations, the points of both curves, and the searches for lower electronic states (216 atoms): 407 s on one H100.", "HISS relaxation of the perfect supercell, and band edges in the primitive cell, in our DFT code (216 atoms): 50 s on one H200.", "r²SCAN in our DFT code: both charges' relaxations, the points of both curves, and the searches for lower electronic states (216 atoms): 2,968 s on 32 vCPUs (AMD EPYC 9755).", "r²SCAN relaxation of the perfect supercell, and band edges in the primitive cell, in our DFT code (216 atoms): 44 s on 32 vCPUs (AMD EPYC)."]}